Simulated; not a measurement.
{"formula": "ScAg", "space_group": "Pm-3m", "property": "an error bar on a formation energy", "method": {"name": "BEEF-vdW's ensemble, starting from the crystal as relaxed in r²SCAN", "program": "VASP 6.6.1", "settings": {"compare": "elements"}, "run_in": "BEEF-vdW", "as_run": ["Energies in BEEF-vdW, by VASP. Each spread is one standard deviation over its ensemble of functionals, with the structures and densities held.", "The crystal was relaxed again in BEEF-vdW, without spin, as its ground state had no moments, and its volume grew by 3.9%."], "by_quantity": ["formation energy: BEEF-vdW, with its ensemble's spread"], "in_general": "The crystal, its elements and competing phases are relaxed in BEEF-vdW, a trained functional with an ensemble of variants (Wellendorff et al., 2012). Of our 124 nonmagnetic compounds, 65% had a measured enthalpy within one spread. BEEF-vdW's formation enthalpies were 0.18 eV per atom too shallow for insulators, 0.12 for carbides, nitrides and borides, and about right for intermetallics. The spread misses errors that all variants share, as in NiO. VASP gives the energies, their parts, forces and stresses, and ASE makes the ensemble's members from the parts. Our own scripts step the structures to their minima, take differences between phases, and work out the members' spread and shares."}, "notes": ["Energies in BEEF-vdW, by VASP. Each spread is one standard deviation over its ensemble of functionals, with the structures and densities held.", "It wasn't set against any competing phase."], "structure": {"cell": {"a": 3.415}, "sites": [["Sc", "1a", 0, 0, 0], ["Ag", "1b", 0.5, 0.5, 0.5]], "relaxed_in": "r²SCAN", "starting_structure": "a measured one from the Crystallography Open Database"}, "values": {"formation_energy_in_BEEF-vdW_in_eV_per_atom": -0.241, "spread_of_the_formation_energy_over_BEEF-vdW's_ensemble_in_eV_per_atom": 0.117}, "notes_on_the_results": {"notes": ["The crystal was relaxed again in BEEF-vdW, without spin, as its ground state had no moments, and its volume grew by 3.9%.", "Formation energy: −0.241 eV per atom, with a spread of 0.117, from hcp Sc (space group P6_3/mmc, ferromagnetic in BEEF-vdW, unlike the real metal) and fcc Ag (space group Fm-3m)."], "on_the_method": {"uncertainty_of_the_calculation": {"formation energy": "0.12 eV per atom"}}}, "run_times": {"this_calculation": ["VASP, BEEF-vdW single point (2 atoms, 108 k-points, light settings): 12 s on 16 vCPUs (AMD EPYC).", "The learned potential PET-OMat, finite-difference Hessian to precondition DFT's relaxation, 2 runs (2 atoms): 6 to 11 s each on 4 vCPUs (Intel Xeon).", "VASP, BEEF-vdW relaxation, 2 runs (2 atoms, 3 steps): 31 s (1,372 k-points) and 43 s (2,916 k-points) on 16 vCPUs (AMD EPYC).", "VASP, BEEF-vdW single point with its error ensemble, 3 runs: from 16 s (1 atom, 18×18×18 k-mesh) to 95 s (2 atoms, 2,560 k-points, spin-polarised) on 16 vCPUs, summing to 2.4 min.", "Together these used 62 vCPU-minutes."]}}